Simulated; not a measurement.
{"formula": "Tl2Hg3Se4", "space_group": "C2/c", "property": "relaxed structure and ground state", "method": {"name": "RPBE", "program": "dft", "in_general": "The crystal is relaxed with density functional theory in a plane-wave PAW code, using RPBE, a GGA functional, with spin. DFT starts from a learned potential's guess (PET-MAD or PET-OMat) where that lies near the starting structure, and from the starting structure too where the guess goes far. A few collinear magnetic orders are tried wherever a moment survives, and the relaxation keeps the starting symmetry unless such an order lowers it. All this is at 0 K, for perfectly ordered crystals, without zero-point energy, spin–orbit coupling, a Hubbard U or long-range dispersion forces.", "caveats": ["Spin–orbit coupling, which is left out, may narrow this gap. In our tests on 202 insulators with thallium, pooled over methods from PBE and r²SCAN to hybrids and G₀W₀, it took 0.15 eV off the gap in the median, and up to 1.0."]}, "structure": {"cell": {"a": 13.921, "b": 6.932, "c": 18.029, "beta": 112.55}, "sites": [["Tl", "8f", 0.2156, -0.0157, 0.1056], ["Hg", "4e", 0, 0.0118, 0.25], ["Hg", "8f", 0.0383, 0.5017, 0.6657], ["Se", "8f", 0.0835, 0.2243, 0.3898], ["Se", "8f", 0.1555, 0.2318, 0.7373]], "relaxed_in": "RPBE", "starting_structure": "a measured one from the Crystallography Open Database", "before_relaxation": {"space_group": "C2/c", "cell": {"a": 11.977, "b": 6.926, "c": 13.203, "beta": 116.36}, "sites": [["Tl", "8f", 0.1648, 0.0865, 0.0456], ["Hg", "4e", 0, 0.1338, 0.25], ["Hg", "8f", 0.0625, 0.3835, 0.6529], ["Se", "8f", 0.0972, 0.3621, 0.4309], ["Se", "8f", 0.1828, 0.1018, 0.7631]]}}, "values": {"volume_Å3_per_atom": 44.63, "density_g_per_cm3": 5.48, "formation_energy_eV_per_atom": -0.215, "band_gap_eV": 1.86, "least_direct_gap_eV": 1.89, "magnetic_order": "none"}, "measured": ["The calculation began from the structure of COD 4000818 (Johnsen et al., Chemistry of Materials, 2011, doi:10.1021/cm2019857)."], "notes_on_the_results": {"notes": ["Relaxed Tl₂Hg₃Se₄: space group C2/c, 18 atoms in the primitive cell, 44.63 Å³ per atom, 5.48 g/cm³", "Neighbours: Tl has 3 Se (1 at 3.18, 1 at 3.30 and 1 at 3.35 Å) [distorted TlSe₃ trigonal pyramid; 1 more Se at 3.89 Å]. Hg1 has 4 Se (2 at 2.76 and 2 at 2.82 Å) [HgSe₄ tetrahedron, angles 107 to 116°]. Hg2 has 2 Se at 2.49 Å (173° apart). Se1 has 2 Hg at 2.49 and 2.76 Å (93° apart) and 1 Tl at 3.30 Å. Se2 has 2 Hg at 2.49 and 2.82 Å (97° apart) and 2 Tl at 3.18 and 3.35 Å. The shortest Hg–Hg distance is 3.59 Å.", "The strongest bonds, judged by their lengths, form layers, and the shortest contact between those is Tl–Se at 3.89 Å.", "DFT ends in this structure from a learned potential's guess, which lay near the starting structure.", "Formation energy: −0.215 eV per atom, from hcp Tl (space group P6_3/mmc), fcc Hg (space group Fm-3m, not its usual form) and trigonal Se (space group P3_121).", "Magnetism: no moments survive from a start with parallel spins.", "Band gap (RPBE): 1.86 eV, indirect, from a point near k = (0.66, 0.46, −0.44) to a point near k = (0, 0.09, 0). The least direct gap is 1.89 eV, at the zone-boundary point k = (0.5, 0.5, 0). Spin–orbit coupling, which is left out, may narrow this gap. In our tests on 202 insulators with thallium, pooled over methods from PBE and r²SCAN to hybrids and G₀W₀, it took 0.15 eV off the gap in the median, and up to 1.0. Here k is in the reciprocal axes of the conventional cell."]}, "run_times": {"this_calculation": ["RPBE single point (18 atoms, 25 k-points, spin-polarised): 25 s on 4 vCPUs (AMD EPYC).", "RPBE relaxation, 3 runs (18 atoms): from 6 s (15 k-points, 2 steps) to 38 s (25 k-points, 15 steps) on 16 vCPUs (AMD EPYC), summing to 54 s.", "RPBE single point with band energies, 3 runs (18 atoms, 15 k-points): from 16 s (bands at 47 k-points) to 18 s (bands at 48 k-points) on 16 vCPUs, summing to 50 s.", "Together these used 29 vCPU-minutes."]}}